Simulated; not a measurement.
{"formula": "ZnO", "space_group": "F-43m", "property": "point defect", "of": {"defect": "interstitial Zn"}, "method": {"name": "r²SCAN supercell at one k-point, searched from several starting structures in PBEsol, relaxed in VASP, given its energies by single points in our DFT code, corrected for its size, and set against HSE06's band edges", "program": "VASP 6.6.1 for the supercells' structures, with our DFT code for their energies, our DFT code for the band edges and the permittivity, and pydefect 0.10.1 for the correction", "known_error": "This sort of defect wasn't checked systematically, but donors' levels deeper than 0.1 eV were 0.4 eV from measured ones on average, and anion vacancies' 0.6 eV; formation energies were 0.5 eV off for Schottky and Frenkel pairs, nearly all in halides, and a like calculation of neutral oxygen vacancies was 0.8 eV off. All those tests but the oxygen vacancies' had VASP's energies for the supercells, and not our DFT code's. The cells weren't relaxed again in our DFT code, which would usually change the energies only slightly."}, "notes": ["Charges from +2 to 0 were calculated, in a supercell of 54 atoms whose images lie 9.7 Å apart. There, at one mean-value k-point, away from Γ, VASP relaxed eight defect structures with PBEsol, and then, with r²SCAN, the best at each charge that the defect held. A relaxation stops, often at its first step in the second functional, once it is predicted to gain under 4 meV more in the first or 8 meV in the second, and that gain is counted. One that runs out of steps may have up to 50 meV left. The size correction (after Kumagai and Oba) uses a static permittivity of 9.3.", "The remaining notes are on the crystal's structure and ground state.", "A real form can lie above another if it is made at high pressure or temperature. DFT can also misrank two forms, as r²SCAN puts rutile above anatase, and hcp Co above bcc.", "The gap of an oxide of Zn, Cd, In or tetravalent Sn in r²SCAN is often half the real one."], "caution": "Some of these results are doubtful; see the notes after them.", "values": {"host_band_gap_eV": 2.4, "stable_charges": [2, 1, 0], "further_charges_may_be_stable": true, "transition_levels": [{"charges": "+2/+1", "above_valence_band_eV": 2.28, "below_conduction_band_eV": 0.12, "kind": "shallow donor"}, {"charges": "+1/0", "above_valence_band_eV": 2.37, "below_conduction_band_eV": 0.03, "kind": "shallow donor"}], "formation_energy_with_fermi_level_at_valence_band_top_eV": {"+2": -1.73, "+1": 0.55, "0": 2.92}, "formation_energy_with_fermi_level_in_mid_gap_eV": 0.67, "growth_for_these_energies": {"favours_the_defect": "most", "chemical_potentials_from_elements_at_0_K_eV": {"Zn": 0.0}, "in_equilibrium_with": ["elemental Zn"]}, "opposite_growth": {"chemical_potentials_from_elements_at_0_K_eV": {"Zn": -2.15}, "in_equilibrium_with": ["O₂ gas at 1000 K and 1 bar"], "adds_to_formation_energy_eV": 2.16}}, "structure": {"cell": {"a": 4.553}, "sites": [["Zn", "4a", 0, 0, 0], ["O", "4c", 0.25, 0.25, 0.25]], "relaxed_in": "r²SCAN", "starting_structure": "a calculated one from the Materials Project"}, "ground_state": {"method": "r²SCAN", "program": "our DFT code", "energy_above_hull_meV_per_atom": 9, "magnetic_order": "none"}, "notes_on_the_results": {"notes": ["Aligned by the mean electrostatic potential, HSE06's valence-band top lies 0.91 eV below r²SCAN's, and its conduction-band bottom 0.37 eV above r²SCAN's, whose gap is 1.13 eV with the supercell's settings. Unless it is said below, a deep level stays put while those edges move, so its depth changes by that edge's shift.", "The formation energies and levels are from single points in our DFT code with r²SCAN, at the same k-point, on the structures that VASP relaxed: the perfect cell's and the defect's at a charge of +2. The elements' energies are our DFT code's too, as the chemical potentials are. The structures, the spins, the orbitals that decide which states count and the band masses are VASP's. So are r²SCAN's own gap and band edges above.", "The level (+2/+1) is shallow: no deeper state of its electron was found by a search that began in PBEsol, and a hydrogen-like model with a calculated band mass of 0.19 free-electron masses binds it by roughly 0.12 eV. The level (+1/0) is shallow: no deeper state of its electron was found by a search that began in PBEsol, and a hydrogen-like model with a calculated band mass of 0.19 free-electron masses binds it by roughly 0.031 eV.", "At a charge of +2, it has 4 O at 1.95 Å.", "No run was made at a negative charge, since the search stops where PBEsol shows no level of the defect's own for more electrons, so such a state isn't ruled out.", "O₂ is taken as no richer than at 1000 K and 1 bar, and all else is at 0 K. With the Fermi level less than 0.87 eV above the valence-band top its energy is below zero, so it would form until it had pushed the Fermi level back.", "Only the nearest neighbours are listed, so longer bonds may be left out. HSE06 often makes so wide a gap too narrow, by a few tenths of an eV or, in the widest, by over 2 eV, so levels may lie further from one edge or both than is given, and one just inside the true gap may be missed. The edges' error also passes into the formation energies of charged states, and of those with a shallow or localised carrier.", "The remaining notes are on the crystal's structure and ground state.", "The crystal lies 9 meV per atom above another structure of this formula, a measured one (COD 2300450) in space group P6_3mc."]}, "run_times": {"this_property": ["Our DFT code, r²SCAN single point, 3 runs: from 4 s (2 atoms, 7×7×7 k-mesh) to 25 s (55 atoms, 1 k-point, charged cell) on 4 vCPUs, summing to 51 s.", "Our DFT code, HSE06 single point (2 atoms, 9×9×9 k-mesh): 6 s on 16 vCPUs (AMD EPYC).", "Our DFT code, r²SCAN single point with band energies (2 atoms, 9×9×9 k-mesh, bands at 4 k-points): 6 s on 4 vCPUs (Intel Xeon).", "Our DFT code, r²SCAN DFPT Γ-point phonons, permittivity and Born charges with their ground state (2 atoms, 10×10×10 k-mesh, further k-points of its own for the field's response): 13 s on 4 vCPUs (AMD EPYC).", "pydefect, finite-size charge corrections, 6 runs: 1 to 2 s each on 4 vCPUs (AMD EPYC), summing to 10 s.", "Its runs, timed or not, include those on the perfect crystal, and any on an element, but not those behind its hull of competing phases."]}}